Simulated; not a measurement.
{"formula": "Ba3BN3", "space_group": "P4/mmm", "property": "large polarons", "method": {"name": "r²SCAN, by Fröhlich's model and Feynman's solution of it, from the band masses, the Born charges and the vibrations at Γ", "program": "dft", "known_error": "In our tests on six simple semiconductors and halides, the electrons' coupling lay within 20% of the value that follows from measurements in five (listed by Devreese, arXiv:cond-mat/0004497) and was half of it in CuCl (whose measured phonon we took from memory), and holes, edges of d or f bands and compounds of Pb, Bi or Po weren't tested."}, "notes": ["Masses are in electron masses, at the polar phonons' energy from each band edge, and α is the Fröhlich coupling. The model leaves out short-range forces, which can trap a carrier whatever its α."], "caution": "Some of these results are doubtful; see the notes after them.", "structure": {"cell": {"a": 4.127, "c": 8.67}, "sites": [["Ba", "1a", 0, 0, 0], ["Ba", "2h", 0.5, 0.5, 0.29], ["B", "1b", 0, 0, 0.5], ["N", "1c", 0.5, 0.5, 0], ["N", "2g", 0, 0, 0.3439]], "relaxed_in": "r²SCAN", "starting_structure": "a calculated one from the Open Quantum Materials Database"}, "values": {"electron_frohlich_coupling": null, "electron_polaron_binding_meV": null, "electron_polaron_mass_m_e": null, "hole_frohlich_coupling": null, "hole_polaron_binding_meV": null, "hole_polaron_mass_m_e": null, "mean_longitudinal_polar_phonon_meV": null}, "ground_state": {"method": "r²SCAN", "program": "dft", "energy_above_hull_meV_per_atom": 8, "magnetic_order": "none"}, "notes_on_the_results": {"notes": ["A vibration at Γ is imaginary, at 122i cm⁻¹, so the crystal would distort. That vibration's kinetic energy is 95% N.", "ε∞ is 5.66. What follows is for the undistorted crystal, and leaves out any vibration that stays imaginary with the long wave's own field. By the others, 1/ε∞ − 1/ε₀, as a mean over directions, is 0.335, which is over 1/ε∞, as it can be only in an unstable crystal. The longitudinal polar modes that screen most lie between 2 and 57 meV. One mean stands for them only roughly. Of all this, only ε∞ counts as a value.", "Electrons, at Γ: the conductivity mass is 0.43, and α uses ⟨√m⟩² = 0.47. Summed over the polar modes, α is 9.04, and with a mean phonon of 12 meV the length √(ħ/2mω) is 26.2 Å. The polaron is bound by 136 meV, and its mass is 93. With the band's anisotropy, the coupling is taken to add to the polaron's mass as α = 11.37 would in a round band. By direction and band, the masses run from about 0.32 to 1.3 or more, so one mass stands for them only roughly. The polaron's binding and mass are unsure, since so strongly coupled a carrier may well trap itself and hop, which a large polaron's model doesn't describe. None of these numbers for the electrons counts as a value, since the crystal would distort.", "Holes, at Z: the conductivity mass is 0.71, and α uses ⟨√m⟩² = 0.84, over 2 bands. Summed over the polar modes, α is 11.37, and with a mean phonon of 12 meV the length √(ħ/2mω) is 19.4 Å. The polaron is bound by 200 meV, and its mass is 750. With the band's anisotropy, the coupling is taken to add to the polaron's mass as α = 15.96 would in a round band. The bands' mixing, which is left out, would make the polaron heavier. By direction and band, the masses run from about 0.26 to 5.3 or more, so one mass stands for them only roughly. The polaron's binding and mass are unsure, since so strongly coupled a carrier may well trap itself and hop, which a large polaron's model doesn't describe. Another valley at A, 0.06 eV further from the gap, is left out. None of these numbers for the holes counts as a value, since the crystal would distort.", "With so narrow a calculated gap, ε∞ and a light band's mass can be far off, and the polarons' values with them.", "The remaining notes are on the crystal's structure and ground state.", "At its size, the gap in r²SCAN is typically 20 to 40% too narrow, by our tests, and can be under half the real one."]}, "run_times": {"this_property": ["r²SCAN DFPT Γ-point phonons, permittivity and Born charges with their ground state (7 atoms, 144 k-points, 864-point k-mesh for the density and further k-points of its own for the field's response): 27 s on 16 vCPUs (AMD EPYC).", "r²SCAN single point with band energies, 4 runs (7 atoms, 144 k-points): from 6 s (bands at 3 k-points) to 10 s (bands at 49 k-points) on 4 vCPUs (AMD EPYC), summing to 33 s.", "Together these used 9.4 vCPU-minutes."]}}